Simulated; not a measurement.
{"formula": "AuScSnS3", "space_group": "Cmcm", "property": "band gap", "method": {"name": "HSE06, without phonons or spin–orbit coupling, but for the values that name the coupling", "program": "dft", "known_error": "In our tests on 150 semiconductors to which it gave 1 to 4 eV, HSE06 missed the measured gap by 0.3 eV on average, and was up to about 1 eV too narrow in ionic ones."}, "notes": ["HSE06's band edges were sought on its k-mesh, at points where the ground state's bands lie at or near their edges, and where its own levels pointed to a narrower gap. So a place that symmetry doesn't fix is usually taken from those bands, and is only rough.", "The change that spin–orbit coupling makes to the gap is from HSE06 made self-consistent with it.", "Coordinates of k are in the reciprocal axes of the conventional cell."], "values": {"band_gap_eV": 1.02, "gap_type": "indirect", "valence_top_at": "Γ", "conduction_bottom_at": "zone-boundary point k = (0.5, 0.5, 0.5)", "least_direct_gap_eV": 1.74, "least_direct_gap_at": "near k = (0.33, 1, 0.45)", "band_gap_with_spin_orbit_eV": 0.98, "least_direct_gap_with_spin_orbit_eV": 1.61}, "structure": {"cell": {"a": 3.824, "b": 14.033, "c": 10.024}, "sites": [["Au", "4c", 0, 0.3418, 0.25], ["Sc", "4a", 0, 0, 0], ["Sn", "4c", 0, 0.6839, 0.25], ["S", "4c", 0, 0.0511, 0.25], ["S", "8f", 0, 0.3751, 0.0217]], "relaxed_in": "r²SCAN", "starting_structure": "a calculated one from the Open Quantum Materials Database"}, "ground_state": {"method": "r²SCAN", "program": "dft", "energy_above_hull_meV_per_atom": 39, "band_gap_eV": 0.67, "band_gap_with_spin_orbit_eV": 0.62, "magnetic_order": "none"}, "run_times": {"this_property": ["HSE06 single point with band energies, 2 runs (12 atoms): 12 s (20 k-points, bands at 2 k-points) and 33 s (81 k-points, bands at 8 k-points) on 16 vCPUs (AMD EPYC).", "HSE06+SOC single point with band energies (12 atoms, 20 k-points, bands at 2 k-points): 62 s on 16 vCPUs (AMD EPYC).", "Together these used 29 vCPU-minutes."]}}